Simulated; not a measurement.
{"formula": "Fe2TiSn", "space_group": "Fm-3m", "property": "Mössbauer parameters", "of": {"nucleus": "119Sn"}, "method": {"name": "r²SCAN", "program": "dft", "known_error": "In our tests its isomer shifts missed 27 measured ones by 0.12 mm/s on average, and its splittings were typically a quarter off, and too large for tin(II)."}, "notes": ["The parameters are for atoms at rest. Velocities are for the γ ray of 23.87 keV. The splitting has the sign of eQVzz, for the excited level's tabulated quadrupole moment Q of −132 mb (Stone, IAEA, INDC(NDS)-0833, 2021).", "The hyperfine field rests on the calculated magnetic order, leaves out its orbital and dipolar parts, and isn't given as a value. At Sb in Pd₂MnSb it was 15% too large (Phys. Rev. C 13, OSTI 7362589).", "The isomer shift is against CaSnO₃ or SnO₂, from the density at the nucleus by a straight line that is fitted to the measured shifts of 27 sites. How well it ranks similar crystals hasn't been tested.", "Spin–orbit coupling is left out, which can move the gradients at and beside Sn. In our tests it moved some heavy elements' by next to nothing, and Bi's in Bi₂Se₃ by over half.", "The gradients are those of the magnetic state, whose order, uneven filling of the orbitals or slight distortion can give a site a gradient or an asymmetry that the structure's symmetry forbids.", "The remaining notes are on the crystal's structure and ground state.", "r²SCAN puts the magnetic metals Cr, Fe and Co too low in energy beside many of their compounds, so one that has been made can seem unstable, most of all where that element is among its competing phases.", "r²SCAN can give a metal moments that are too large, or that the real one lacks, and can choose the wrong order."], "caution": "The crystal's structure or ground state is in some doubt; see the notes after the results.", "structure": {"cell": {"a": 6.133}, "sites": [["Fe", "8c", 0.25, 0.25, 0.25], ["Ti", "4a", 0, 0, 0], ["Sn", "4b", 0.5, 0.5, 0.5]], "relaxed_in": "r²SCAN", "starting_structure": "a measured one from the Crystallography Open Database"}, "values": {"sites": {"Sn": {"isomer_shift_mm_per_s": 1.23, "quadrupole_splitting_mm_per_s": -0.09, "Vzz_1e21_V_per_m2": 1.05, "asymmetry": 0, "Vzz_axis": "along ⟨100⟩", "contact_hyperfine_field_T": null}}}, "ground_state": {"method": "r²SCAN", "program": "dft", "energy_above_hull_meV_per_atom": 69, "magnetic_order": "antiferromagnetic"}, "notes_on_the_results": {"notes": ["At Sn the calculation gives a contact hyperfine field of zero.", "By Löwdin's projections, Sn's valence shell holds 1.35 s and 3.40 p electrons, of which the p orbital along the axis of Vzz holds 1.12 electrons, and the two across it 1.14 each on average. These counts move charge from anions to cations, so they compare only between sites with like neighbours, and to about 0.03 electron. In our tests an imbalance of under 0.2 electron followed the gradient poorly. In a few test crystals an s electron was worth about +3.6 mm/s of shift, and a p electron −0.4.", "The structure's symmetry would allow no gradient at Sn, but the magnetic order, or a distortion too slight to be shown, breaks that symmetry.", "The remaining notes are on the crystal's structure and ground state.", "In its magnetic order, a distortion strains the crystal by up to 1.1%, which is averaged out in the structure that is given."]}, "run_times": {"this_property": ["r²SCAN single point with electric field gradients, 2 runs (8 atoms, spin-polarised): 31 s (1,694 k-points) and 64 s (3,380 k-points) on 16 vCPUs (AMD EPYC).", "r²SCAN single point (8 atoms, 768 k-points, spin-polarised): 54 s on 4 vCPUs (AMD EPYC).", "Together these used 29 vCPU-minutes."]}}